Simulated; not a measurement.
{"formula": "Cs2HgZrSe4", "space_group": "Fddd", "property": "orbital make-up of the electronic states", "method": {"name": "r²SCAN+rVV10, with Löwdin's projections of the states", "program": "our DFT code", "known_error": "In our tests on 61 crystals, our DFT code and VASP agreed within 0.05 eV on a centre and 1 point on a share nine times in ten, but another choice of orbitals often changes a share by 10 to 60% of itself, and typically moves a centre by 0.1 eV, or by 0.3 for an early metal's d and 0.7 for a metal's p."}, "notes": ["Our DFT code projects the states on free atoms' orbitals, made orthogonal by Löwdin's method, and our own script averages over energy, so counts and shares are approximate.", "A shell's centre is the mean energy of the middle 80% of its filled states, over all its element's atoms, and its marks are the means around their 10% and 90% points. Its count includes its share of the bonds, so a formally empty shell has one too.", "Energies are from the valence-band top, and states are counted down to −17 eV. A shell may have gaps between its marks, so its centre is a mean and needn't be a level. Weight in a distant band can pull a mark far out, and the centre too.", "The shares of the highest filled and the lowest empty state are means over any states that are degenerate with them. Those within 0.3 eV can differ, since a flatter band nearby can outweigh that state.", "The empty d shell of Cs isn't projected on, so the other atoms' shares take in part of that weight.", "These states are calculated without spin–orbit coupling, which would split Cs 5p, Hg 5d and Se 4p.", "The remaining notes are on the crystal's structure and ground state.", "The gap in r²SCAN+rVV10 is typically 20 to 30% too narrow, by our tests."], "caution": "Some of these results are doubtful; see the notes after them.", "structure": {"origin_choice": 2, "cell": {"a": 6.289, "b": 14.497, "c": 25.484}, "sites": [["Cs", "16g", 0.125, 0.125, 0.4448], ["Hg", "8a", 0.125, 0.125, 0.125], ["Zr", "8b", 0.125, 0.125, 0.625], ["Se", "32h", 0.1068, 0.2722, 0.9319]], "relaxed_in": "r²SCAN+rVV10", "starting_structure": "a calculated one from the Alexandria database"}, "values": {"filled_shells": {"Cs 5p": {"electrons_per_atom": 6.0, "centre_eV": -7.72, "lower_mark_eV": -7.9, "upper_mark_eV": -7.6}, "Hg 5d": {"electrons_per_atom": 9.9, "centre_eV": -6.3, "lower_mark_eV": -6.6, "upper_mark_eV": -5.5}, "Zr 4d": {"electrons_per_atom": 2.9, "centre_eV": null, "lower_mark_eV": null, "upper_mark_eV": -1.0}, "Se 4p": {"electrons_per_atom": 4.8, "centre_eV": -1.25, "lower_mark_eV": -3.1, "upper_mark_eV": -0.2}}, "shares_within_0.3_eV_of_the_valence_band_top_percent": {"Se 4p": 93, "Hg 5d": 3, "Zr 4d": 1, "the rest": 3}, "shares_within_0.3_eV_of_the_conduction_band_bottom_percent": {"Se 4p": 27, "Zr 4d": 3, "the rest": 71}, "shares_of_the_highest_filled_state_percent": {"Se 4p": 93, "Hg 5d": 4, "Zr 4d": 1, "the rest": 2}, "shares_of_the_lowest_empty_state_percent": {"Se 4p": 23, "Zr 4d": 1, "the rest": 76}}, "ground_state": {"method": "r²SCAN+rVV10", "program": "our DFT code", "energy_above_hull_meV_per_atom": 37, "magnetic_order": "none"}, "notes_on_the_results": {"notes": ["Part of Zr 4d lies far down, among the s bands, which pull its lower mark down to −8.1 eV, and can pull its centre too, which comes out at −1.80 eV, so neither is given as a value.", "The highest energy at which Cs 5p holds most of the states is −7.56 eV, and the next band begins 0.90 eV above that.", "The rest of the states lies in shells that aren't named, such as most elements' outer s, or in no orbital, as between the atoms. At the conduction-band bottom it is so large that the named shells are a poor description. Most metals' empty p shells aren't projected on, so their neighbours' counts and shares take in part of that weight."]}, "run_times": {"this_property": ["Our DFT code, r²SCAN+rVV10 single point with density of states (16 atoms, 5×5×5 k-mesh, 10×10×10 k-mesh for the density of states): 3.4 min on 16 vCPUs (Intel Xeon)."]}}